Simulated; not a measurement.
{"formula": "ScZrV2O6", "space_group": "P1", "property": "band gap", "method": {"name": "HSE06, without phonons or spin–orbit coupling", "program": "dft", "known_error": "In our tests on seven magnetic oxides of Ti or V, HSE06's gap was 0.9 to 2.2 eV wider than the measured one."}, "notes": ["Whether the gap is direct is judged in the zone of the magnetic cell, which is twice as large as the crystal's primitive cell and folds its bands.", "HSE06 can hold up moments and open a false gap in a compound that is really a metal, as many with one d electron or a mixed valence are.", "The remaining notes are on the crystal's structure and ground state.", "r²SCAN+U can choose the wrong magnetic order, or give one to a crystal that really has none.", "With a U, an order of the d orbitals can distort a crystal far more than it really does."], "caution": "The crystal's structure or ground state is in some doubt; see the notes after the results.", "values": {"band_gap_eV": 1.71, "gap_type": "indirect", "least_direct_gap_eV": 1.8, "sizes_of_the_largest_moments_within_atomic_spheres_μB": {"V": 2.12}}, "structure": {"cell": {"a": 5.232, "b": 5.249, "c": 5.595, "alpha": 117.37, "beta": 90.07, "gamma": 119.6}, "sites": [["Sc", "1a", 0, 0, 0], ["Zr", "1a", 0.5035, 0.9995, 0.5025], ["V", "1a", 0.2998, 0.5914, 0.8908], ["V", "1a", 0.7981, 0.5865, 0.3855], ["O", "1a", 0.0971, 0.7743, 0.1735], ["O", "1a", 0.1957, 0.7675, 0.6839], ["O", "1a", 0.3942, 0.4868, 0.1753], ["O", "1a", 0.5782, 0.4821, 0.6854], ["O", "1a", 0.6903, 0.0815, 0.181], ["O", "1a", 0.9031, 0.0932, 0.6814]], "relaxed_in": "r²SCAN+U (U = 1 eV on V)", "starting_structure": "a calculated one from the Alexandria database"}, "ground_state": {"method": "r²SCAN+U", "program": "dft", "energy_above_hull_meV_per_atom": 38, "band_gap_eV": 0.73, "magnetic_order": "antiferromagnetic"}, "notes_on_the_results": {"notes": ["The remaining notes are on the crystal's structure and ground state.", "The crystal's relaxation began in space group R3 with 10 atoms in the primitive cell, and didn't keep that symmetry.", "Against the structure on which the magnetic orders were first compared, the lowest one's relaxation strains the crystal by up to 1.0%."]}, "run_times": {"this_property": ["HSE06 single point with band energies (20 atoms, 32 k-points, bands at 2 k-points, spin-polarised): 71 s on 16 vCPUs (AMD EPYC)."]}}